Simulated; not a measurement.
{"formula": "ScZrGa6", "space_group": "P4/mmm", "property": "plasma frequency and Fermi velocity", "method": {"name": "r²SCAN", "program": "The DFT code and BoltzTraP2 26.3.1", "known_error": "In our tests on 28 metals, its plasma frequencies missed the measured ones by 13% in the median and were mostly too high, most of all in the magnets Fe and FeSn, at 1.7 and 2.6 times the measured."}, "notes": ["BoltzTraP2 interpolated the bands from 6511 irreducible k-points. The sums over the Fermi surface are at 300 K, without spin–orbit coupling. The plasma frequency is Drude's, unscreened. All electrons are taken to have one mean free path λ, which isn't calculated. Correlations that make electrons heavier are left out."], "structure": {"cell": {"a": 5.778, "c": 4.067}, "sites": [["Sc", "1a", 0, 0, 0], ["Zr", "1c", 0.5, 0.5, 0], ["Ga", "2f", 0, 0.5, 0], ["Ga", "4k", 0.2476, 0.2476, 0.5]], "relaxed_in": "r²SCAN", "starting_structure": "a calculated one from the Alexandria database"}, "values": {"plasma_frequency_eV": 5.75, "rms_fermi_velocity_1e5_m_per_s": 8.52, "resistivity_times_mean_free_path_1e-16_ohm_m2": 13.6, "lowest_plasma_frequency_eV": 5.59, "highest_plasma_frequency_eV": 6.06, "resistivity_times_mean_free_path_along_best_axis_1e-16_ohm_m2": 12.2, "resistivity_times_mean_free_path_along_worst_axis_1e-16_ohm_m2": 14.5}, "ground_state": {"method": "r²SCAN", "program": "dft", "energy_above_hull_meV_per_atom": 11, "magnetic_order": "none"}, "notes_on_the_results": {"notes": ["The plasma frequency is 5.59 eV in the ab plane and 6.06 along c, with a root mean square of 5.75. On their own k-mesh, these sums have 0.30 states per eV and atom at the Fermi level.", "The resistivity times λ is 14.5 × 10⁻¹⁶ Ω m² in the ab plane and 12.2 along c, with a harmonic mean of 13.6."]}, "run_times": {"this_property": ["r²SCAN single point with band energies, 2 runs (8 atoms, 320 k-points): 10 s (bands at 69 k-points) and 13 s (bands at 150 k-points) on 4 vCPUs (AMD EPYC).", "r²SCAN single point with band energies, 11 runs (8 atoms, 320 k-points): from 8 s (bands at 385 k-points) to 30 s (bands at 2,171 k-points) on 16 vCPUs (AMD EPYC), summing to 3.2 min.", "BoltzTraP2, band interpolation and Boltzmann transport, 5 runs (8 atoms, 5 bands): from 14 s (150 irreducible k-points) to 53 s (2,418 irreducible k-points) on 4 vCPUs (AMD EPYC), summing to 2.0 min.", "BoltzTraP2, band interpolation and Boltzmann transport (8 atoms, 5 bands, 6,511 irreducible k-points): 4.9 min on 32 vCPUs (AMD EPYC).", "Together these used 3.6 vCPU-hours."]}}